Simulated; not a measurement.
{"formula": "TiPd6Al2", "space_group": "C2/m", "property": "relaxed structure and formation energy", "method": {"name": "r²SCAN", "program": "dft", "known_error": "On alloys and other crystals with few anions or none in our tests, it missed measured formation enthalpies by 0.05 eV per atom and volumes by 1.5% on average. Its competing phases and elements may have used any of our builds. Put on one zero, their energies agreed within 0.13 meV per atom in nine of ten, but about one magnetic run in fifty ended in another state."}, "notes": ["A learned potential took the relaxation's first steps, and DFT finished it. No distortion of lower symmetry was looked for, except any that an order of spins or orbitals brings, so the crystal may be unstable against one.", "The hull is built from a list of measured and predicted phases of these elements, in the same method. Most of those were relaxed by a learned potential and then loosely by DFT, which in a few left the potential's cell as it was.", "In our tests the cohesive energies of 22 transition metals missed by 0.4 eV per atom on average, and a compound carries its elements' errors in proportion.", "The states at the Fermi level are averaged over about 0.1 eV.", "A label such as Pd1 counts that element's sites, in the structure's order.", "The formation energy is relative to ω-Ti (lower in r²SCAN than its usual form), fcc Pd (ferromagnetic in r²SCAN, unlike the real metal; the moments lower that metal by about 10 meV per Pd atom) and fcc Al.", "Our list of phases has no other structure of this formula, so none was compared."], "structure": {"cell": {"a": 8.408, "b": 4.06, "c": 7.999, "beta": 103.2}, "sites": [["Ti", "2a", 0, 0, 0], ["Pd", "4i", 0.0086, 0, 0.3149], ["Pd", "4i", 0.3379, 0, 0.441], ["Pd", "4i", 0.3441, 0, 0.0924], ["Al", "4i", 0.309, 0, 0.7523]], "relaxed_in": "r²SCAN", "before_relaxation": {"source": "a calculated one from the Alexandria database", "space_group": "C2/m", "cell": {"a": 8.45, "b": 4.101, "c": 8.075, "beta": 102.97}, "sites": [["Ti", "2a", 0, 0, 0], ["Pd", "4i", 0.0078, 0, 0.3146], ["Pd", "4i", 0.3375, 0, 0.4413], ["Pd", "4i", 0.3436, 0, 0.0921], ["Al", "4i", 0.3103, 0, 0.7528]]}}, "values": {"formation_energy_eV_per_atom": -0.698, "energy_above_hull_meV_per_atom": 76, "cohesive_energy_eV_per_atom": 4.75, "band_gap_eV": 0.0, "states_at_fermi_level_per_eV_per_atom": 0.44, "unenhanced_sommerfeld_coefficient_mJ_per_K2_per_mol_of_atoms": 1.04, "density_g_per_cm3": 9.25, "volume_Å3_per_atom": 14.77, "magnetic_order": "none", "dimensions_of_bonding": 3, "is_polar": false, "nearest_neighbours_Å": {"Ti–Pd": 2.5, "Pd–Al": 2.56}, "neighbours": {"Ti": "8 Pd (2 at 2.50, 4 at 2.61 and 2 at 2.82 Å) and 4 Al at 3.03 Å [distorted cuboctahedron]", "Pd1": "1 Ti at 2.50 Å, 3 Al (1 at 2.60 and 2 at 2.67 Å) and 8 Pd at 2.72 to 3.00 Å [cuboctahedron]", "Pd2": "3 Al (1 at 2.56 and 2 at 2.68 Å) and 9 Pd at 2.67 to 2.91 Å [cuboctahedron]", "Pd3": "3 Ti (2 at 2.61 and 1 at 2.82 Å), 4 Al (1 at 2.67, 2 at 2.84 and 1 at 2.90 Å) and 5 Pd (2 at 2.78, 1 at 2.80 and 2 at 2.84 Å)", "Al": "10 Pd at 2.56 to 2.90 Å and 2 Ti at 3.03 Å [cuboctahedron]"}, "lowest_mixture_of_other_formulas": [{"formula": "Pd5Al3", "space_group": "Pbam", "share_of_atoms": 0.444, "formation_energy_eV_per_atom": -0.853, "structure_is_from": "the Materials Project"}, {"formula": "TiPd3", "space_group": "P6_3/mmc", "share_of_atoms": 0.444, "formation_energy_eV_per_atom": -0.658, "structure_is_from": "the Materials Project"}, {"formula": "PdAl", "space_group": "P2_13", "share_of_atoms": 0.111, "formation_energy_eV_per_atom": -0.926, "structure_is_from": "the Materials Project"}], "energy_above_that_mixture_meV_per_atom": 76}, "notes_on_the_results": {"notes": ["No lower state came from starting with parallel or opposed spins."]}, "run_times": {"relaxation_and_ground_state": ["The learned potential PET-MAD, first guess at the structure, which DFT may not use (9 atoms): 12 s on 4 vCPUs (AMD EPYC).", "r²SCAN single point, 5 runs (9 atoms): from 12 s (72 k-points, spin-polarised) to 14 s (320 k-points, light settings) on 4 vCPUs (AMD EPYC), summing to 62 s.", "r²SCAN single point, 9 runs: from 7 s (9 atoms, 288 k-points, spin-polarised, light settings) to 24 s (18 atoms, 144 k-points, spin-polarised, light settings) on 16 vCPUs, summing to 2.0 min.", "r²SCAN relaxation (9 atoms, 300 k-points, 6 steps): 12 s on 16 vCPUs (AMD EPYC).", "r²SCAN single point with band energies (9 atoms, 384 k-points, bands at 451 k-points): 15 s on 16 vCPUs (AMD EPYC).", "Together these used 44 vCPU-minutes."]}}